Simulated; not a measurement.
{"material": "amorphous Sc₀.₅Si₀.₅O₁.₅N₀.₁₇ on 4H-SiC", "family": "amorphous insulators on GaN and silicon carbide", "design": {"channel": "4H-SiC", "host": "Sc", "guest": "Si", "share": 0.5, "nitrogen": 0.1}, "what": "one periodic stack of amorphous Sc₀.₅Si₀.₅O₁.₅N₀.₁₇ and 4H-SiC(0001), with two interfaces", "formula": "Sc20C120H24N8O70Si140", "method": "Quenched from the melt with the learned potential PET-MAD, and partly relaxed in r²SCAN with the channel's inner planes held. The barriers use this stack's line-up, HSE06 edges for the channel, and dielectric-dependent PBE0 edges for the vibrating glass. The channel is two mirrored halves, whose backs are capped with hydrogen and face each other across a gap.", "check_against_measurements": {"summary": "Barriers for holes were compared with 18 photoemission values from three groups, mostly of simple oxides on GaN. A change of insulator within one group's values was 0.63 eV off, against 1.03 eV for predicting no change, but among the metal oxides alone it was hardly better than predicting no change. Barriers for electrons failed the same check (1.6 eV off, no better than no change), and oxynitrides, the interface's own dipole and the other properties are unchecked.", "properties": {"barrier for holes": {"bar": "missed, with an error in a change of 0.63 eV, where 0.5 was allowed and predicting no change gives 1.03", "least_change_taken_as_resolved": "0.65 eV"}}, "failed": {"barrier for electrons": "an error in a change of 1.63 eV, against a bar of 0.50 and 1.60 for predicting no change"}}, "known_limit": "Against 12 measured cases on GaN and SiC, ten of this method's conduction edges were within about 0.8 eV, as often high as low. MgO's was about 3 eV too low, and that of an oxide of Al and Ti 1.5 eV too high. So a change in the barrier for electrons between insulators was no better than predicting none.", "caveats": ["By our own rule, a cell is partly crystallised if its cations' strongest Bragg peak is over half a perfect crystal's. Glassy ones have 0.15 to 0.4 of it, and some lie between.", "The hybrid's gaps of these glasses can miss those of real films by about 2 eV either way. Silica's is 9.9 eV against a measured 8.9 (Afanas'ev and Stesmans, 2000), and MgO's barriers on GaN are 2.3 eV for holes and 0.1 for electrons, against a measured 1.2 and 2.8 (Supardan and colleagues, 2019)."], "against_photoemission": "This very pair wasn't compared. In the check's SiO₂ on 4H-SiC, the insulator's conduction edge over the channel's valence edge is 0.13 eV above one group's measured value, and the barrier for holes is 0.88 eV above one group's measured value. Nitrogen moves the valence edge, and this design may miss by another amount.", "quench_ps": 13.8, "partly_crystallised": false, "strongest_bragg_peak_of_the_cations": 0.218, "barriers_ev": {"electrons": 2.093, "holes": 1.341}, "r2scan_gap_at_one_k_point_ev": 3.036, "largest_force_left_ev_angstrom": 0.188, "structure_from_learned_potential": {"lattice_angstrom": [[9.228, 5.328, 0.0], [-9.228, 5.328, 0.0], [0.0, 0.0, 45.582]], "sites_fractional": [["Si", 0.0007, 0.5016, 0.6046], ["Si", 0.1637, 0.8404, 0.6035], ["Si", 0.9967, 0.0026, 0.6013], ["Si", 0.1705, 0.3405, 0.6013], ["Si", 0.3334, 0.6667, 0.5995], ["Si", 0.3347, 0.1717, 0.5988], ["Si", 0.5028, 0.5029, 0.5963], ["Si", 0.666, 0.8359, 0.6014], ["Si", 0.4942, 0.9988, 0.5993], ["Si", 0.662, 0.334, 0.604], ["Si", 0.8269, 0.6622, 0.6023], ["Si", 0.8295, 0.1699, 0.6026], ["C", 0.1655, 0.6714, 0.5899], ["C", 0.3284, 0.0002, 0.5866], ["C", 0.1648, 0.1702, 0.5879], ["C", 0.3325, 0.5022, 0.5854], ["C", 0.4987, 0.8343, 0.5868], ["C", 0.5018, 0.3348, 0.5852], ["C", 0.6696, 0.6722, 0.5863], ["C", 0.8322, 0.0036, 0.588], ["C", 0.6622, 0.1674, 0.5881], ["C", 0.8329, 0.4985, 0.5891], ["C", 0.9959, 0.8329, 0.589], ["C", 0.0013, 0.3366, 0.5888], ["Si", 0.1657, 0.6676, 0.5469], ["Si", 0.3321, 0.9995, 0.5455], ["Si", 0.166, 0.1676, 0.546], ["Si", 0.3324, 0.4999, 0.5449], ["Si", 0.5, 0.8335, 0.5456], ["Si", 0.5011, 0.3331, 0.545], ["Si", 0.6682, 0.6682, 0.5455], ["Si", 0.8332, 0.0008, 0.5464], ["Si", 0.6659, 0.1674, 0.5464], ["Si", 0.8331, 0.4992, 0.547], ["Si", 0.9993, 0.8328, 0.5466], ["Si", 0.0002, 0.3341, 0.5468], ["C", 0.1667, 0.5, 0.5323], ["C", 0.3333, 0.8333, 0.5323], ["C", 0.1667, 1.0, 0.5323], ["C", 0.3333, 0.3333, 0.5323], ["C", 0.5, 0.6667, 0.5323], ["C", 0.5, 0.1667, 0.5323], ["C", 0.6667, 0.5, 0.5323], ["C", 0.8333, 0.8333, 0.5323], ["C", 0.6667, 1.0, 0.5323], ["C", 0.8333, 0.3333, 0.5323], ["C", 0.0, 0.6667, 0.5323], ["C", 0.0, 0.1667, 0.5323], ["Si", 0.1667, 0.5, 0.4907], ["Si", 0.3333, 0.8333, 0.4907], ["Si", 0.1667, 1.0, 0.4907], ["Si", 0.3333, 0.3333, 0.4907], ["Si", 0.5, 0.6667, 0.4907], ["Si", 0.5, 0.1667, 0.4907], ["Si", 0.6667, 0.5, 0.4907], ["Si", 0.8333, 0.8333, 0.4907], ["Si", 0.6667, 1.0, 0.4907], ["Si", 0.8333, 0.3333, 0.4907], ["Si", 0.0, 0.6667, 0.4907], ["Si", 0.0, 0.1667, 0.4907], ["C", 0.1667, 0.6667, 0.4769], ["C", 0.3333, 0.0, 0.4769], ["C", 0.1667, 0.1667, 0.4769], ["C", 0.3333, 0.5, 0.4769], ["C", 0.5, 0.8333, 0.4769], ["C", 0.5, 0.3333, 0.4769], ["C", 0.6667, 0.6667, 0.4769], ["C", 0.8333, 0.0, 0.4769], ["C", 0.6667, 0.1667, 0.4769], ["C", 0.8333, 0.5, 0.4769], ["C", 0.0, 0.8333, 0.4769], ["C", 0.0, 0.3333, 0.4769], ["Si", 0.1667, 0.6667, 0.4355], ["Si", 0.3333, 0.0, 0.4355], ["Si", 0.1667, 0.1667, 0.4355], ["Si", 0.3333, 0.5, 0.4355], ["Si", 0.5, 0.8333, 0.4355], ["Si", 0.5, 0.3333, 0.4355], ["Si", 0.6667, 0.6667, 0.4355], ["Si", 0.8333, 0.0, 0.4355], ["Si", 0.6667, 0.1667, 0.4355], ["Si", 0.8333, 0.5, 0.4355], ["Si", 0.0, 0.8333, 0.4355], ["Si", 0.0, 0.3333, 0.4355], ["C", 1.0, 0.5, 0.4218], ["C", 0.1667, 0.8333, 0.4218], ["C", 0.0, 0.0, 0.4218], ["C", 0.1667, 0.3333, 0.4218], ["C", 0.3333, 0.6667, 0.4218], ["C", 0.3333, 0.1667, 0.4218], ["C", 0.5, 0.5, 0.4218], ["C", 0.6667, 0.8333, 0.4218], ["C", 0.5, 1.0, 0.4218], ["C", 0.6667, 0.3333, 0.4218], ["C", 0.8333, 0.6667, 0.4218], ["C", 0.8333, 0.1667, 0.4218], ["Si", 1.0, 0.5, 0.3803], ["Si", 0.1667, 0.8333, 0.3803], ["Si", 0.0, 0.0, 0.3803], ["Si", 0.1667, 0.3333, 0.3803], ["Si", 0.3333, 0.6667, 0.3803], ["Si", 0.3333, 0.1667, 0.3803], ["Si", 0.5, 0.5, 0.3803], ["Si", 0.6667, 0.8333, 0.3803], ["Si", 0.5, 1.0, 0.3803], ["Si", 0.6667, 0.3333, 0.3803], ["Si", 0.8333, 0.6667, 0.3803], ["Si", 0.8333, 0.1667, 0.3803], ["C", 0.1667, 0.6667, 0.3664], ["C", 0.3333, 0.0, 0.3664], ["C", 0.1667, 0.1667, 0.3664], ["C", 0.3333, 0.5, 0.3664], ["C", 0.5, 0.8333, 0.3664], ["C", 0.5, 0.3333, 0.3664], ["C", 0.6667, 0.6667, 0.3664], ["C", 0.8333, 0.0, 0.3664], ["C", 0.6667, 0.1667, 0.3664], ["C", 0.8333, 0.5, 0.3664], ["C", 0.0, 0.8333, 0.3664], ["C", 0.0, 0.3333, 0.3664], ["H", 0.1667, 0.6667, 0.3429], ["H", 0.3333, 0.0, 0.3429], ["H", 0.1667, 0.1667, 0.3429], ["H", 0.3333, 0.5, 0.3429], ["H", 0.5, 0.8333, 0.3429], ["H", 0.5, 0.3333, 0.3429], ["H", 0.6667, 0.6667, 0.3429], ["H", 0.8333, 0.0, 0.3429], ["H", 0.6667, 0.1667, 0.3429], ["H", 0.8333, 0.5, 0.3429], ["H", 0.0, 0.8333, 0.3429], ["H", 0.0, 0.3333, 0.3429], ["Si", 0.0041, 0.5051, 0.0001], ["Si", 0.1699, 0.8347, 0.002], ["Si", 0.0071, 0.0036, 0.9984], ["Si", 0.1683, 0.3334, 0.9992], ["Si", 0.3332, 0.6683, 0.0001], ["Si", 0.3359, 0.1694, 0.0005], ["Si", 0.5044, 0.5044, 0.9998], ["Si", 0.6693, 0.8338, 0.0003], ["Si", 0.5034, 0.0027, 0.0014], ["Si", 0.6692, 0.3328, 0.0003], ["Si", 0.8328, 0.669, 0.9998], ["Si", 0.8348, 0.1681, 0.0006], ["C", 0.1688, 0.6683, 0.0152], ["C", 0.3358, 0.0015, 0.0143], ["C", 0.169, 0.1685, 0.0141], ["C", 0.3354, 0.5018, 0.0127], ["C", 0.5018, 0.834, 0.0133], ["C", 0.5036, 0.3367, 0.0131], ["C", 0.6687, 0.6688, 0.015], ["C", 0.8374, 0.0019, 0.0127], ["C", 0.6696, 0.168, 0.0152], ["C", 0.835, 0.5023, 0.0128], ["C", 0.0017, 0.8346, 0.0131], ["C", 0.0012, 0.3359, 0.0131], ["Si", 0.167, 0.6667, 0.0559], ["Si", 0.3337, 0.0003, 0.0556], ["Si", 0.1668, 0.1669, 0.0551], ["Si", 0.3337, 0.5002, 0.0548], ["Si", 0.5002, 0.8331, 0.0552], ["Si", 0.5006, 0.3342, 0.055], ["Si", 0.6669, 0.6669, 0.0557], ["Si", 0.8344, 0.0004, 0.0549], ["Si", 0.6673, 0.167, 0.0559], ["Si", 0.8335, 0.5004, 0.055], ["Si", 1.0, 0.8337, 0.0551], ["Si", 0.0001, 0.3337, 0.055], ["C", 0.1667, 0.5, 0.0689], ["C", 0.3333, 0.8333, 0.0689], ["C", 0.1667, 1.0, 0.0689], ["C", 0.3333, 0.3333, 0.0689], ["C", 0.5, 0.6667, 0.0689], ["C", 0.5, 0.1667, 0.0689], ["C", 0.6667, 0.5, 0.0689], ["C", 0.8333, 0.8333, 0.0689], ["C", 0.6667, 1.0, 0.0689], ["C", 0.8333, 0.3333, 0.0689], ["C", 0.0, 0.6667, 0.0689], ["C", 0.0, 0.1667, 0.0689], ["Si", 0.1667, 0.5, 0.1105], ["Si", 0.3333, 0.8333, 0.1105], ["Si", 0.1667, 1.0, 0.1105], ["Si", 0.3333, 0.3333, 0.1105], ["Si", 0.5, 0.6667, 0.1105], ["Si", 0.5, 0.1667, 0.1105], ["Si", 0.6667, 0.5, 0.1105], ["Si", 0.8333, 0.8333, 0.1105], ["Si", 0.6667, 1.0, 0.1105], ["Si", 0.8333, 0.3333, 0.1105], ["Si", 0.0, 0.6667, 0.1105], ["Si", 0.0, 0.1667, 0.1105], ["C", 0.1667, 0.6667, 0.1243], ["C", 0.3333, 0.0, 0.1243], ["C", 0.1667, 0.1667, 0.1243], ["C", 0.3333, 0.5, 0.1243], ["C", 0.5, 0.8333, 0.1243], ["C", 0.5, 0.3333, 0.1243], ["C", 0.6667, 0.6667, 0.1243], ["C", 0.8333, 0.0, 0.1243], ["C", 0.6667, 0.1667, 0.1243], ["C", 0.8333, 0.5, 0.1243], ["C", 0.0, 0.8333, 0.1243], ["C", 0.0, 0.3333, 0.1243], ["Si", 0.1667, 0.6667, 0.1657], ["Si", 0.3333, 0.0, 0.1657], ["Si", 0.1667, 0.1667, 0.1657], ["Si", 0.3333, 0.5, 0.1657], ["Si", 0.5, 0.8333, 0.1657], ["Si", 0.5, 0.3333, 0.1657], ["Si", 0.6667, 0.6667, 0.1657], ["Si", 0.8333, 0.0, 0.1657], ["Si", 0.6667, 0.1667, 0.1657], ["Si", 0.8333, 0.5, 0.1657], ["Si", 0.0, 0.8333, 0.1657], ["Si", 0.0, 0.3333, 0.1657], ["C", 1.0, 0.5, 0.1794], ["C", 0.1667, 0.8333, 0.1794], ["C", 0.0, 0.0, 0.1794], ["C", 0.1667, 0.3333, 0.1794], ["C", 0.3333, 0.6667, 0.1794], ["C", 0.3333, 0.1667, 0.1794], ["C", 0.5, 0.5, 0.1794], ["C", 0.6667, 0.8333, 0.1794], ["C", 0.5, 1.0, 0.1794], ["C", 0.6667, 0.3333, 0.1794], ["C", 0.8333, 0.6667, 0.1794], ["C", 0.8333, 0.1667, 0.1794], ["Si", 1.0, 0.5, 0.221], ["Si", 0.1667, 0.8333, 0.221], ["Si", 0.0, 0.0, 0.221], ["Si", 0.1667, 0.3333, 0.221], ["Si", 0.3333, 0.6667, 0.221], ["Si", 0.3333, 0.1667, 0.221], ["Si", 0.5, 0.5, 0.221], ["Si", 0.6667, 0.8333, 0.221], ["Si", 0.5, 1.0, 0.221], ["Si", 0.6667, 0.3333, 0.221], ["Si", 0.8333, 0.6667, 0.221], ["Si", 0.8333, 0.1667, 0.221], ["C", 0.1667, 0.6667, 0.2348], ["C", 0.3333, 0.0, 0.2348], ["C", 0.1667, 0.1667, 0.2348], ["C", 0.3333, 0.5, 0.2348], ["C", 0.5, 0.8333, 0.2348], ["C", 0.5, 0.3333, 0.2348], ["C", 0.6667, 0.6667, 0.2348], ["C", 0.8333, 0.0, 0.2348], ["C", 0.6667, 0.1667, 0.2348], ["C", 0.8333, 0.5, 0.2348], ["C", 0.0, 0.8333, 0.2348], ["C", 0.0, 0.3333, 0.2348], ["H", 0.1667, 0.6667, 0.2583], ["H", 0.3333, 0.0, 0.2583], ["H", 0.1667, 0.1667, 0.2583], ["H", 0.3333, 0.5, 0.2583], ["H", 0.5, 0.8333, 0.2583], ["H", 0.5, 0.3333, 0.2583], ["H", 0.6667, 0.6667, 0.2583], ["H", 0.8333, 0.0, 0.2583], ["H", 0.6667, 0.1667, 0.2583], ["H", 0.8333, 0.5, 0.2583], ["H", 0.0, 0.8333, 0.2583], ["H", 0.0, 0.3333, 0.2583], ["O", 0.1582, 0.3263, 0.964], ["Sc", 0.462, 0.4589, 0.8432], ["O", 0.929, 0.8065, 0.6814], ["O", 0.4594, 0.3089, 0.8172], ["N", 0.4973, 0.492, 0.633], ["O", 0.9525, 0.2762, 0.7478], ["O", 0.571, 0.5653, 0.7995], ["O", 0.6691, 0.8156, 0.9643], ["O", 0.5341, 0.9932, 0.8705], ["O", 0.6755, 0.9456, 0.8287], ["O", 0.2589, 0.1371, 0.7732], ["O", 0.4468, 0.0109, 0.8136], ["Si", 0.5387, 0.1216, 0.8908], ["Sc", 0.102, 0.6584, 0.8754], ["Si", 0.659, 0.7022, 0.8805], ["N", 0.1403, 0.8939, 0.8], ["O", 0.028, 0.2902, 0.9034], ["O", 0.6754, 0.3103, 0.9646], ["Sc", 0.1556, 0.2291, 0.6778], ["Sc", 0.4359, 0.6573, 0.7674], ["O", 0.8069, 0.1702, 0.7948], ["Sc", 0.7293, 0.4463, 0.7268], ["N", 0.3507, 0.1765, 0.6362], ["Si", 0.3037, 0.8665, 0.7317], ["O", 0.5239, 0.0214, 0.9656], ["O", 0.6699, 0.6812, 0.9154], ["Sc", 0.8379, 0.9881, 0.788], ["Si", 0.8858, 0.3214, 0.7756], ["Sc", 0.8202, 0.3211, 0.6667], ["O", 0.6274, 0.2595, 0.8686], ["Si", 0.5486, 0.0911, 0.7043], ["O", 0.3808, 0.6872, 0.8084], ["Sc", 0.6253, 0.4018, 0.7864], ["O", 0.5265, 0.3485, 0.7467], ["O", 0.7872, 0.8716, 0.873], ["O", 0.9825, 0.9805, 0.7627], ["N", 0.8821, 0.5351, 0.6894], ["O", 0.0261, 0.5354, 0.9643], ["O", 0.3426, 0.6476, 0.6358], ["Si", 0.0564, 0.9272, 0.6614], ["N", 0.3755, 0.09, 0.9021], ["N", 0.1728, 0.8778, 0.6429], ["O", 0.457, 0.5481, 0.7323], ["N", 0.3977, 0.3739, 0.68], ["Sc", 0.4639, 0.8144, 0.8469], ["O", 0.8466, 0.1623, 0.8605], ["O", 0.4221, 0.0842, 0.6826], ["O", 0.6624, 0.8016, 0.7685], ["O", 0.8154, 0.653, 0.6381], ["O", 0.3548, 0.3141, 0.8731], ["Sc", 0.3163, 0.1025, 0.8154], ["Sc", 0.6572, 0.1483, 0.8307], ["O", 0.8169, 0.164, 0.9636], ["Sc", 0.0404, 0.1804, 0.9356], ["O", 0.1763, 0.8254, 0.965], ["O", 0.9778, 0.2676, 0.6877], ["Sc", 0.1861, 0.4843, 0.8113], ["Si", 0.7146, 0.6919, 0.7827], ["O", 0.3215, 0.7679, 0.7577], ["O", 0.0006, 0.0055, 0.6376], ["O", 0.8208, 0.1832, 0.6372], ["Si", 0.3695, 0.5121, 0.6504], ["Si", 0.3457, 0.0274, 0.6516], ["O", 0.1246, 0.5129, 0.7143], ["Sc", 0.1008, 0.6199, 0.6822], ["Si", 0.126, 0.9688, 0.7675], ["O", 0.3374, 0.163, 0.9653], ["Sc", 0.7811, 0.466, 0.8563], ["Sc", 0.5168, 0.8416, 0.6635], ["O", 0.0079, 0.5019, 0.6405], ["Sc", 0.004, 0.8666, 0.8341], ["Si", 0.9981, 0.3168, 0.8706], ["O", 0.5275, 0.5288, 0.9639], ["O", 0.1455, 0.1042, 0.9087], ["Si", 0.667, 0.1629, 0.9517], ["O", 0.1753, 0.2909, 0.7207], ["O", 0.7705, 0.3599, 0.7617], ["O", 0.738, 0.3649, 0.8191], ["O", 0.8299, 0.791, 0.8072], ["O", 0.9516, 0.691, 0.8596], ["O", 0.6553, 0.8385, 0.6367], ["Si", 0.4972, 0.5318, 0.6995], ["O", 0.6559, 0.1507, 0.9172], ["O", 0.9544, 0.0365, 0.8294], ["Si", 0.4889, 0.3415, 0.6503], ["O", 0.6626, 0.5685, 0.8635], ["O", 0.0148, 0.4587, 0.7927], ["O", 0.2785, 0.7976, 0.699], ["O", 0.1321, 0.3716, 0.8479], ["O", 0.9529, 0.4438, 0.8706], ["O", 0.3125, 0.675, 0.9642], ["Si", 0.8178, 0.0022, 0.8496], ["Si", 0.2729, 0.1467, 0.8831], ["N", 0.645, 0.3375, 0.6419], ["O", 0.444, 0.6282, 0.6795], ["O", 0.6789, 0.2572, 0.7038], ["O", 0.7634, 0.6022, 0.7618], ["O", 0.4585, 0.0206, 0.7343], ["O", 0.0225, 0.0097, 0.9627], ["O", 0.8122, 0.6717, 0.9638], ["O", 0.6102, 0.9915, 0.6916], ["O", 0.503, 0.6728, 0.8682], ["O", 0.2845, 0.4429, 0.7794], ["Sc", 0.2802, 0.815, 0.7999], ["O", 0.1713, 0.8944, 0.741], ["Si", 0.8202, 0.6362, 0.6738], ["Si", 0.669, 0.6731, 0.9504], ["Si", 0.1706, 0.675, 0.9504], ["O", 0.1705, 0.7012, 0.9164], ["O", 0.1552, 0.0517, 0.684], ["O", 0.6692, 0.5866, 0.6938], ["Si", 0.0525, 0.3415, 0.7191], ["Sc", 0.3293, 0.3266, 0.7511], ["O", 0.4577, 0.9747, 0.6358], ["Sc", 0.2299, 0.016, 0.9373], ["O", 0.2439, 0.7382, 0.8443], ["O", 0.1996, 0.0429, 0.8538], ["O", 0.2044, 0.3696, 0.6387]]}, "structure_after_r2scan": {"lattice_angstrom": [[9.228, 5.328, 0.0], [-9.228, 5.328, 0.0], [0.0, 0.0, 45.582]], "sites_fractional": [["Si", 0.0008, 0.4987, 0.604], ["Si", 0.1653, 0.8375, 0.6029], ["Si", 0.9974, 0.9989, 0.6018], ["Si", 0.1692, 0.336, 0.6007], ["Si", 0.333, 0.6672, 0.5981], ["Si", 0.3359, 0.168, 0.5992], ["Si", 0.5041, 0.4982, 0.5971], ["Si", 0.6638, 0.8311, 0.6021], ["Si", 0.496, 0.9961, 0.5992], ["Si", 0.6648, 0.3319, 0.603], ["Si", 0.8297, 0.6605, 0.6021], ["Si", 0.8302, 0.1657, 0.6025], ["C", 0.1651, 0.6688, 0.589], ["C", 0.3305, 0.9984, 0.5864], ["C", 0.1656, 0.167, 0.5882], ["C", 0.3336, 0.5004, 0.5858], ["C", 0.4996, 0.8325, 0.5863], ["C", 0.5019, 0.3316, 0.5853], ["C", 0.6694, 0.6683, 0.587], ["C", 0.832, 0.9991, 0.5886], ["C", 0.6638, 0.1646, 0.5879], ["C", 0.8342, 0.4972, 0.5885], ["C", 0.9971, 0.8313, 0.5887], ["C", 0.0011, 0.3334, 0.5886], ["Si", 0.1655, 0.6672, 0.5465], ["Si", 0.3325, 0.9994, 0.5455], ["Si", 0.166, 0.1669, 0.5461], ["Si", 0.3329, 0.4996, 0.545], ["Si", 0.5004, 0.8335, 0.5454], ["Si", 0.5011, 0.3326, 0.5451], ["Si", 0.6681, 0.6676, 0.5458], ["Si", 0.8329, 0.9996, 0.5467], ["Si", 0.6661, 0.1667, 0.5464], ["Si", 0.8334, 0.499, 0.5468], ["Si", 0.9993, 0.8325, 0.5466], ["Si", 0.0001, 0.3333, 0.5467], ["C", 0.1667, 0.5, 0.5323], ["C", 0.3333, 0.8333, 0.5323], ["C", 0.1667, 1.0, 0.5323], ["C", 0.3333, 0.3333, 0.5323], ["C", 0.5, 0.6667, 0.5323], ["C", 0.5, 0.1667, 0.5323], ["C", 0.6667, 0.5, 0.5323], ["C", 0.8333, 0.8333, 0.5323], ["C", 0.6667, 1.0, 0.5323], ["C", 0.8333, 0.3333, 0.5323], ["C", 0.0, 0.6667, 0.5323], ["C", 0.0, 0.1667, 0.5323], ["Si", 0.1667, 0.5, 0.4907], ["Si", 0.3333, 0.8333, 0.4907], ["Si", 0.1667, 1.0, 0.4907], ["Si", 0.3333, 0.3333, 0.4907], ["Si", 0.5, 0.6667, 0.4907], ["Si", 0.5, 0.1667, 0.4907], ["Si", 0.6667, 0.5, 0.4907], ["Si", 0.8333, 0.8333, 0.4907], ["Si", 0.6667, 1.0, 0.4907], ["Si", 0.8333, 0.3333, 0.4907], ["Si", 0.0, 0.6667, 0.4907], ["Si", 0.0, 0.1667, 0.4907], ["C", 0.1667, 0.6667, 0.4769], ["C", 0.3333, 0.0, 0.4769], ["C", 0.1667, 0.1667, 0.4769], ["C", 0.3333, 0.5, 0.4769], ["C", 0.5, 0.8333, 0.4769], ["C", 0.5, 0.3333, 0.4769], ["C", 0.6667, 0.6667, 0.4769], ["C", 0.8333, 0.0, 0.4769], ["C", 0.6667, 0.1667, 0.4769], ["C", 0.8333, 0.5, 0.4769], ["C", 0.0, 0.8333, 0.4769], ["C", 0.0, 0.3333, 0.4769], ["Si", 0.1667, 0.6667, 0.4355], ["Si", 0.3333, 0.0, 0.4355], ["Si", 0.1667, 0.1667, 0.4355], ["Si", 0.3333, 0.5, 0.4355], ["Si", 0.5, 0.8333, 0.4355], ["Si", 0.5, 0.3333, 0.4355], ["Si", 0.6667, 0.6667, 0.4355], ["Si", 0.8333, 0.0, 0.4355], ["Si", 0.6667, 0.1667, 0.4355], ["Si", 0.8333, 0.5, 0.4355], ["Si", 0.0, 0.8333, 0.4355], ["Si", 0.0, 0.3333, 0.4355], ["C", 1.0, 0.5, 0.4218], ["C", 0.1667, 0.8333, 0.4218], ["C", 0.0, 0.0, 0.4218], ["C", 0.1667, 0.3333, 0.4218], ["C", 0.3333, 0.6667, 0.4218], ["C", 0.3333, 0.1667, 0.4218], ["C", 0.5, 0.5, 0.4218], ["C", 0.6667, 0.8333, 0.4218], ["C", 0.5, 1.0, 0.4218], ["C", 0.6667, 0.3333, 0.4218], ["C", 0.8333, 0.6667, 0.4218], ["C", 0.8333, 0.1667, 0.4218], ["Si", 1.0, 0.5, 0.3803], ["Si", 0.1667, 0.8333, 0.3803], ["Si", 0.0, 0.0, 0.3803], ["Si", 0.1667, 0.3333, 0.3803], ["Si", 0.3333, 0.6667, 0.3803], ["Si", 0.3333, 0.1667, 0.3803], ["Si", 0.5, 0.5, 0.3803], ["Si", 0.6667, 0.8333, 0.3803], ["Si", 0.5, 1.0, 0.3803], ["Si", 0.6667, 0.3333, 0.3803], ["Si", 0.8333, 0.6667, 0.3803], ["Si", 0.8333, 0.1667, 0.3803], ["C", 0.1667, 0.6667, 0.3664], ["C", 0.3333, 0.0, 0.3664], ["C", 0.1667, 0.1667, 0.3664], ["C", 0.3333, 0.5, 0.3664], ["C", 0.5, 0.8333, 0.3664], ["C", 0.5, 0.3333, 0.3664], ["C", 0.6667, 0.6667, 0.3664], ["C", 0.8333, 0.0, 0.3664], ["C", 0.6667, 0.1667, 0.3664], ["C", 0.8333, 0.5, 0.3664], ["C", 0.0, 0.8333, 0.3664], ["C", 0.0, 0.3333, 0.3664], ["H", 0.1667, 0.6667, 0.3429], ["H", 0.3333, 0.0, 0.3429], ["H", 0.1667, 0.1667, 0.3429], ["H", 0.3333, 0.5, 0.3429], ["H", 0.5, 0.8333, 0.3429], ["H", 0.5, 0.3333, 0.3429], ["H", 0.6667, 0.6667, 0.3429], ["H", 0.8333, 0.0, 0.3429], ["H", 0.6667, 0.1667, 0.3429], ["H", 0.8333, 0.5, 0.3429], ["H", 0.0, 0.8333, 0.3429], ["H", 0.0, 0.3333, 0.3429], ["Si", 0.0014, 0.5013, 0.0003], ["Si", 0.1662, 0.8314, 0.0021], ["Si", 0.0001, 0.0024, 0.9988], ["Si", 0.1676, 0.3333, 0.9993], ["Si", 0.332, 0.6658, 0.0006], ["Si", 0.3286, 0.166, 0.9992], ["Si", 0.5021, 0.5024, 0.9997], ["Si", 0.6675, 0.8318, 0.0002], ["Si", 0.4996, 0.0019, 0.0011], ["Si", 0.6668, 0.3308, 0.9996], ["Si", 0.8312, 0.6669, 0.0001], ["Si", 0.8317, 0.1645, 0.0015], ["C", 0.1665, 0.6658, 0.0153], ["C", 0.3325, 0.0003, 0.0137], ["C", 0.1658, 0.1669, 0.0142], ["C", 0.3348, 0.5009, 0.0133], ["C", 0.5002, 0.8341, 0.0128], ["C", 0.4996, 0.3328, 0.0121], ["C", 0.6667, 0.6667, 0.015], ["C", 0.8326, 0.9986, 0.0138], ["C", 0.6655, 0.1661, 0.0151], ["C", 0.8328, 0.4997, 0.0127], ["C", 0.9995, 0.8333, 0.013], ["C", 0.9996, 0.3337, 0.0132], ["Si", 0.1665, 0.6661, 0.0559], ["Si", 0.3332, 0.0003, 0.0553], ["Si", 0.1664, 0.1666, 0.055], ["Si", 0.3337, 0.5, 0.0549], ["Si", 0.5002, 0.8334, 0.055], ["Si", 0.4997, 0.3332, 0.0545], ["Si", 0.6666, 0.6666, 0.0556], ["Si", 0.8333, 0.9995, 0.0551], ["Si", 0.6663, 0.1666, 0.0558], ["Si", 0.833, 0.4997, 0.0549], ["Si", 0.9996, 0.8335, 0.0549], ["Si", 0.0001, 0.3334, 0.055], ["C", 0.1667, 0.5, 0.0689], ["C", 0.3333, 0.8333, 0.0689], ["C", 0.1667, 1.0, 0.0689], ["C", 0.3333, 0.3333, 0.0689], ["C", 0.5, 0.6667, 0.0689], ["C", 0.5, 0.1667, 0.0689], ["C", 0.6667, 0.5, 0.0689], ["C", 0.8333, 0.8333, 0.0689], ["C", 0.6667, 1.0, 0.0689], ["C", 0.8333, 0.3333, 0.0689], ["C", 0.0, 0.6667, 0.0689], ["C", 0.0, 0.1667, 0.0689], ["Si", 0.1667, 0.5, 0.1105], ["Si", 0.3333, 0.8333, 0.1105], ["Si", 0.1667, 1.0, 0.1105], ["Si", 0.3333, 0.3333, 0.1105], ["Si", 0.5, 0.6667, 0.1105], ["Si", 0.5, 0.1667, 0.1105], ["Si", 0.6667, 0.5, 0.1105], ["Si", 0.8333, 0.8333, 0.1105], ["Si", 0.6667, 1.0, 0.1105], ["Si", 0.8333, 0.3333, 0.1105], ["Si", 0.0, 0.6667, 0.1105], ["Si", 0.0, 0.1667, 0.1105], ["C", 0.1667, 0.6667, 0.1243], ["C", 0.3333, 0.0, 0.1243], ["C", 0.1667, 0.1667, 0.1243], ["C", 0.3333, 0.5, 0.1243], ["C", 0.5, 0.8333, 0.1243], ["C", 0.5, 0.3333, 0.1243], ["C", 0.6667, 0.6667, 0.1243], ["C", 0.8333, 0.0, 0.1243], ["C", 0.6667, 0.1667, 0.1243], ["C", 0.8333, 0.5, 0.1243], ["C", 0.0, 0.8333, 0.1243], ["C", 0.0, 0.3333, 0.1243], ["Si", 0.1667, 0.6667, 0.1657], ["Si", 0.3333, 0.0, 0.1657], ["Si", 0.1667, 0.1667, 0.1657], ["Si", 0.3333, 0.5, 0.1657], ["Si", 0.5, 0.8333, 0.1657], ["Si", 0.5, 0.3333, 0.1657], ["Si", 0.6667, 0.6667, 0.1657], ["Si", 0.8333, 0.0, 0.1657], ["Si", 0.6667, 0.1667, 0.1657], ["Si", 0.8333, 0.5, 0.1657], ["Si", 0.0, 0.8333, 0.1657], ["Si", 0.0, 0.3333, 0.1657], ["C", 1.0, 0.5, 0.1794], ["C", 0.1667, 0.8333, 0.1794], ["C", 0.0, 0.0, 0.1794], ["C", 0.1667, 0.3333, 0.1794], ["C", 0.3333, 0.6667, 0.1794], ["C", 0.3333, 0.1667, 0.1794], ["C", 0.5, 0.5, 0.1794], ["C", 0.6667, 0.8333, 0.1794], ["C", 0.5, 1.0, 0.1794], ["C", 0.6667, 0.3333, 0.1794], ["C", 0.8333, 0.6667, 0.1794], ["C", 0.8333, 0.1667, 0.1794], ["Si", 1.0, 0.5, 0.221], ["Si", 0.1667, 0.8333, 0.221], ["Si", 0.0, 0.0, 0.221], ["Si", 0.1667, 0.3333, 0.221], ["Si", 0.3333, 0.6667, 0.221], ["Si", 0.3333, 0.1667, 0.221], ["Si", 0.5, 0.5, 0.221], ["Si", 0.6667, 0.8333, 0.221], ["Si", 0.5, 1.0, 0.221], ["Si", 0.6667, 0.3333, 0.221], ["Si", 0.8333, 0.6667, 0.221], ["Si", 0.8333, 0.1667, 0.221], ["C", 0.1667, 0.6667, 0.2348], ["C", 0.3333, 0.0, 0.2348], ["C", 0.1667, 0.1667, 0.2348], ["C", 0.3333, 0.5, 0.2348], ["C", 0.5, 0.8333, 0.2348], ["C", 0.5, 0.3333, 0.2348], ["C", 0.6667, 0.6667, 0.2348], ["C", 0.8333, 0.0, 0.2348], ["C", 0.6667, 0.1667, 0.2348], ["C", 0.8333, 0.5, 0.2348], ["C", 0.0, 0.8333, 0.2348], ["C", 0.0, 0.3333, 0.2348], ["H", 0.1667, 0.6667, 0.2583], ["H", 0.3333, 0.0, 0.2583], ["H", 0.1667, 0.1667, 0.2583], ["H", 0.3333, 0.5, 0.2583], ["H", 0.5, 0.8333, 0.2583], ["H", 0.5, 0.3333, 0.2583], ["H", 0.6667, 0.6667, 0.2583], ["H", 0.8333, 0.0, 0.2583], ["H", 0.6667, 0.1667, 0.2583], ["H", 0.8333, 0.5, 0.2583], ["H", 0.0, 0.8333, 0.2583], ["H", 0.0, 0.3333, 0.2583], ["O", 0.1715, 0.3329, 0.9644], ["Sc", 0.491, 0.4233, 0.8455], ["O", 0.9369, 0.8006, 0.6816], ["O", 0.4853, 0.2708, 0.8188], ["N", 0.4914, 0.4799, 0.6341], ["O", 0.958, 0.2382, 0.7454], ["O", 0.5988, 0.531, 0.8041], ["O", 0.6655, 0.81, 0.9642], ["O", 0.5741, 0.9613, 0.8709], ["O", 0.7022, 0.9175, 0.8274], ["O", 0.2758, 0.1036, 0.7706], ["O", 0.4664, 0.9744, 0.8133], ["Si", 0.5766, 0.0938, 0.8889], ["Sc", 0.1289, 0.6332, 0.8758], ["Si", 0.6822, 0.6741, 0.8803], ["N", 0.157, 0.8612, 0.7984], ["O", 0.0601, 0.2456, 0.9031], ["O", 0.6729, 0.3072, 0.9636], ["Sc", 0.1885, 0.2262, 0.6767], ["Sc", 0.4484, 0.6273, 0.7662], ["O", 0.8223, 0.1381, 0.7931], ["Sc", 0.7443, 0.4285, 0.7278], ["N", 0.3547, 0.1707, 0.6368], ["Si", 0.3191, 0.837, 0.7306], ["O", 0.5107, 0.0252, 0.964], ["O", 0.6756, 0.6727, 0.9156], ["Sc", 0.8556, 0.9561, 0.7872], ["Si", 0.9018, 0.2897, 0.7742], ["Sc", 0.8193, 0.3157, 0.6648], ["O", 0.6587, 0.2273, 0.866], ["Si", 0.5558, 0.0755, 0.704], ["O", 0.3868, 0.6454, 0.8077], ["Sc", 0.6462, 0.3715, 0.7875], ["O", 0.5449, 0.3246, 0.7482], ["O", 0.815, 0.8385, 0.8708], ["O", 0.9975, 0.9469, 0.7614], ["N", 0.8861, 0.5272, 0.6896], ["O", 0.0235, 0.5288, 0.9642], ["O", 0.3396, 0.6495, 0.6348], ["Si", 0.0616, 0.9182, 0.6612], ["N", 0.4135, 0.0617, 0.899], ["N", 0.1763, 0.8729, 0.6418], ["O", 0.4714, 0.5273, 0.7309], ["N", 0.4243, 0.3415, 0.6843], ["Sc", 0.4895, 0.7854, 0.8453], ["O", 0.8733, 0.1332, 0.8602], ["O", 0.4243, 0.061, 0.6828], ["O", 0.671, 0.7629, 0.7708], ["O", 0.8229, 0.6504, 0.6378], ["O", 0.3728, 0.2776, 0.8743], ["Sc", 0.3373, 0.0702, 0.8131], ["Sc", 0.6816, 0.1181, 0.8288], ["O", 0.8072, 0.155, 0.9659], ["Sc", 0.1197, 0.1739, 0.9368], ["O", 0.1766, 0.8171, 0.9653], ["O", 0.0105, 0.3145, 0.6857], ["Sc", 0.2066, 0.4356, 0.8095], ["Si", 0.7292, 0.6588, 0.785], ["O", 0.3444, 0.7458, 0.7572], ["O", 0.0059, 0.0006, 0.6382], ["O", 0.8224, 0.1738, 0.6373], ["Si", 0.3654, 0.5167, 0.6461], ["Si", 0.3467, 0.0181, 0.6517], ["O", 0.1245, 0.5072, 0.7237], ["Sc", 0.0989, 0.5765, 0.6853], ["Si", 0.1409, 0.9349, 0.7658], ["O", 0.3137, 0.1523, 0.9635], ["Sc", 0.8131, 0.436, 0.8561], ["Sc", 0.5032, 0.8263, 0.6652], ["O", 0.0059, 0.495, 0.6397], ["Sc", 0.0255, 0.8375, 0.8338], ["Si", 0.0261, 0.2831, 0.8717], ["O", 0.5259, 0.5253, 0.9637], ["O", 0.1817, 0.0547, 0.9094], ["Si", 0.6711, 0.1613, 0.9517], ["O", 0.1894, 0.2868, 0.7183], ["O", 0.79, 0.3349, 0.761], ["O", 0.7708, 0.3399, 0.8183], ["O", 0.8515, 0.7651, 0.8074], ["O", 0.9795, 0.6576, 0.8574], ["O", 0.6406, 0.8228, 0.6372], ["Si", 0.503, 0.512, 0.6975], ["O", 0.6821, 0.1417, 0.9176], ["O", 0.98, 0.0109, 0.828], ["Si", 0.4966, 0.3331, 0.6511], ["O", 0.6899, 0.5338, 0.8678], ["O", 0.0392, 0.4204, 0.7909], ["O", 0.2995, 0.7682, 0.6976], ["O", 0.156, 0.3387, 0.8478], ["O", 0.984, 0.4136, 0.8728], ["O", 0.3121, 0.6684, 0.9647], ["Si", 0.8438, 0.9741, 0.8488], ["Si", 0.2997, 0.1078, 0.882], ["N", 0.6512, 0.3344, 0.6407], ["O", 0.4185, 0.5883, 0.6791], ["O", 0.6841, 0.242, 0.7028], ["O", 0.7777, 0.5741, 0.7628], ["O", 0.4667, 0.9979, 0.7337], ["O", 0.001, 0.0102, 0.9636], ["O", 0.8111, 0.6671, 0.9642], ["O", 0.6193, 0.9769, 0.6914], ["O", 0.5298, 0.6399, 0.865], ["O", 0.3133, 0.4062, 0.7779], ["Sc", 0.2928, 0.7777, 0.8004], ["O", 0.1804, 0.8562, 0.739], ["Si", 0.8282, 0.6318, 0.6736], ["Si", 0.6693, 0.6692, 0.9507], ["Si", 0.1696, 0.6661, 0.9511], ["O", 0.1824, 0.7006, 0.9172], ["O", 0.166, 0.0403, 0.6839], ["O", 0.6756, 0.5925, 0.6907], ["Si", 0.0668, 0.3372, 0.7198], ["Sc", 0.3478, 0.2936, 0.7471], ["O", 0.46, 0.968, 0.6354], ["Sc", 0.2988, 0.9985, 0.9369], ["O", 0.2749, 0.7218, 0.846], ["O", 0.2241, 0.0103, 0.8524], ["O", 0.2067, 0.3662, 0.6386]]}, "definitions": "The barrier for holes is the channel's valence edge less the insulator's, and that for electrons is the insulator's conduction edge less the channel's. By our own rule, the glass's valence edge passes over one filled level for every 20 anions, which in oxides usually puts it 0.2 to 0.7 eV under the highest, and with nitrogen can put it further. Its conduction edge passes over up to as many empty levels that are spread over fewer than ten atoms.", "run_times": ["r²SCAN and HSE06 on the channel's crystal (8 atoms): 8 s on 16 vCPUs (Intel Xeon).", "melt, quench and vibrations of the glass with PET-MAD, 6 runs (112 atoms): 2,454 to 2,756 s each on 4 vCPUs (AMD EPYC).", "r²SCAN relaxation of the glass in the DFT code, 6 runs (112 atoms): 258 to 457 s each on 16 vCPUs (Intel Xeon).", "levels of the glass in the DFT code, once with HSE06 and twice with dielectric-dependent PBE0, 6 runs (112 atoms): 338 to 766 s each on 16 vCPUs (Intel Xeon).", "melt and quench of the insulator on the channel with PET-MAD, 10 runs (286 atoms): 580 to 1,514 s each on 16 vCPUs (AMD EPYC, Intel Xeon).", "r²SCAN relaxation of the stack in the DFT code, 10 runs (382 atoms): 245 to 644 s each on 16 vCPUs (Intel Xeon)."]}